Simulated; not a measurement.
{"material": "amorphous SiO₂/largely crystalline HfO₂ with an oxide layer of 75% Sm and 25% Ti", "family": "dipole layers between amorphous silica and largely crystalline hafnia", "design": {"dopant": "Ti", "codopant": "Sm", "share": 75}, "added_cations_1e14_per_cm2": {"Sm": 5.44, "Ti": 1.81}, "method": "Learned potentials made this structure. NEP89 quenched the two films, and PET-MAD relaxed them, and then, with every mass set to 25 u, melted the middle of the stack at 5000 K, held it at 3200 K for 4.5 ps, cooled it to 1400 K in 9 ps and then to 100 K, and relaxed it. r²SCAN in our DFT code at 500 eV (PAW, Γ point, dipole correction) then relaxed it for up to 12 steps, towards 0.12 eV/Å. Atoms tagged 0 stayed where the potentials put them, and those tagged 2 moved as one body. The undoped stacks' and crystalline oxides' values were calculated beforehand in our DFT code, with the same PAW files. A threshold shift is the vacuum step of a blank, which is the same stack with a layer of HfO₂, less this stack's. The learned potential is poor for open 4f shells, so it melted Y in place of Sm, and only the DFT relaxation tells the two apart. There Sm is trivalent, with its 4f electrons held in the core, so their levels are left out of the gap.", "check_against_measurements": "This method missed its check: for six elements, differences between mean shifts were 0.32 V off, where 0.25 was allowed and predicting no change gives 0.44. That supports a large change's direction, and not its size. The other quantities are unchecked. No measured shift was compared for Sm. Measured with Ti alone, in other stacks: about +0.25 V for 1 nm of its oxide (Maeng et al., Applied Physics Letters 96, 082905, 2010).", "limits": "There is no silicon channel, gate metal or fixed charge, and the layer was put at the interface by hand. The potentials have no explicit long-range electrostatics. PET-MAD's energies favour large dipoles more than r²SCAN's do, so it probably exaggerates differences between layers. The slab's free faces can set its gap. The melt's height is fixed by an assumed volume for each oxide, which the added thickness mostly repeats.", "note": "This is one small glass. Its step scatters from glass to glass by 0.6 to 1.2 V, depending on the layer, so only the mean of many is a prediction. A state's shares are as our DFT code divides it among the atoms, and another division would give other shares.", "caution": "Some of these results are doubtful; see the notes after them.", "zero_of_the_shifts": "The blank only adds HfO₂ to HfO₂, which should shift nothing, yet its vacuum step lies 0.26 ± 0.05 V from that of the stack with no layer, for an unknown cause. So the zero of these shifts is unsure by about that much, and those from the blank were mostly more negative than the measured ones.", "threshold_shift_of_all_cells_V": {"mean": -0.375, "standard_error": 0.073, "cells": 128, "mean_from_the_stack_with_no_layer": -0.11}, "r2SCAN": {"vacuum_step_hafnia_less_silica_eV": -2.308, "slab_gap_eV": 3.0, "highest_filled_state_shares": {"Si": 0.03, "O": 0.95, "Hf": 0.0, "Sm": 0.02, "Ti": 0.0}, "lowest_empty_state_shares": {"Si": 0.0, "O": 0.2, "Hf": 0.04, "Sm": 0.02, "Ti": 0.75}, "threshold_shift_V": 0.782, "largest_force_left_eV_per_angstrom": 0.502, "dopants": {"Sm": {"effective_coordination_number": 5.35, "oxygen_bond_angstrom": 2.335, "share_of_its_oxygens_on_Si": 0.48, "share_of_its_oxygens_on_Hf": 0.35}, "Ti": {"effective_coordination_number": 5.05, "oxygen_bond_angstrom": 1.925, "share_of_its_oxygens_on_Si": 0.0, "share_of_its_oxygens_on_Hf": 0.67}}, "Si_O_Si_bridges": 44, "oxygens_on_one_Si": 8, "O_O_bonds": 0}, "structure_from_the_learned_potentials": {"cell_angstrom": [10.5, 10.5, 29.0], "elements": "Si Si O O Si O Si O Si Si O O O O O O Si O O Si O O Si O O O O O Si O O O O Si O O Si Si O O Si O Si Si O O Si Si O O O O O O Si O O O O O O O Si O O Si O Si Si O O Si O O O Hf Hf O Hf Hf O Hf Hf O O O O O O Hf O O O O O O O O O Hf Hf O O O Hf Hf O O O Hf O O O O Hf O Hf O O Hf Hf O Hf Hf Hf Hf O O O O O Hf O Hf O O O O O Hf O O O Hf Sm O O O O Ti O O O O Ti Sm Sm Sm Sm O O O Sm O O", "tags": "101011110001111000100001101100000001100111100011101010011100011000010001112212221112122122111221222121121112122221211122121121211122221121211122111111111111111111111", "positions_angstrom": [[4.334, 6.526, 13.618], [3.743, 7.962, 6.066], [0.439, 0.134, 13.4], [6.683, 7.696, 7.961], [9.755, 6.521, 12.001], [1.222, 7.926, 9.343], [7.916, 9.905, 10.839], [2.702, 5.619, 9.123], [7.82, 4.75, 7.119], [2.595, 2.684, 7.395], [5.491, 1.182, 6.232], [3.725, 2.846, 12.117], [6.013, 4.071, 12.706], [7.55, 8.698, 11.886], [6.624, 9.801, 9.809], [7.615, 5.301, 8.637], [2.109, 6.927, 8.375], [10.08, 1.79, 8.231], [6.336, 6.756, 10.416], [6.416, 6.373, 8.845], [4.412, 10.348, 8.194], [3.906, 3.559, 7.714], [4.159, 0.345, 6.658], [9.361, 9.483, 10.151], [5.732, 7.141, 12.955], [9.396, 4.462, 6.955], [5.36, 1.081, 13.201], [4.56, 0.763, 10.665], [6.806, 7.455, 6.349], [1.114, 6.364, 7.243], [6.284, 1.548, 8.728], [2.072, 2.208, 8.831], [2.573, 7.153, 5.213], [4.028, 4.717, 8.835], [5.128, 5.672, 8.182], [8.004, 0.786, 11.585], [10.089, 8.18, 9.498], [6.64, 1.864, 7.163], [7.368, 5.939, 6.093], [3.778, 5.45, 12.548], [10.28, 3.596, 11.848], [3.195, 7.541, 14.151], [1.156, 1.023, 12.269], [9.496, 8.738, 6.421], [3.752, 9.564, 5.766], [1.523, 3.654, 6.722], [4.169, 1.281, 12.174], [0.596, 2.017, 9.499], [4.647, 4.3, 10.273], [0.493, 5.216, 5.026], [8.123, 6.28, 12.473], [6.892, 3.44, 6.886], [8.806, 3.403, 12.373], [9.544, 8.254, 7.982], [1.056, 6.641, 5.651], [9.593, 6.94, 10.431], [0.817, 0.889, 10.67], [0.053, 3.336, 10.255], [3.296, 7.754, 7.63], [2.926, 1.389, 6.504], [8.011, 1.134, 6.766], [0.827, 2.601, 12.656], [4.593, 4.173, 11.906], [10.473, 7.84, 5.468], [5.292, 7.533, 5.733], [9.605, 1.288, 6.737], [10.063, 10.273, 6.356], [5.443, 0.33, 9.391], [0.107, 3.94, 6.018], [7.954, 8.522, 5.879], [10.096, 2.412, 5.629], [6.912, 7.247, 11.839], [5.608, 0.556, 18.384], [8.385, 9.296, 20.018], [1.888, 4.005, 22.157], [8.607, 0.504, 23.539], [6.887, 2.218, 18.752], [4.606, 7.51, 21.964], [3.361, 0.506, 23.549], [6.022, 2.256, 22.439], [1.983, 6.128, 16.449], [1.73, 9.362, 18.447], [1.754, 2.45, 18.387], [9.858, 4.008, 21.953], [8.415, 2.202, 20.126], [9.857, 0.507, 21.957], [4.657, 2.26, 23.915], [5.679, 9.217, 20.327], [4.606, 0.51, 21.961], [0.774, 5.756, 22.439], [8.22, 3.775, 18.113], [0.445, 9.211, 20.199], [8.402, 5.557, 20.011], [9.855, 7.507, 21.954], [1.887, 7.508, 22.159], [2.702, 0.621, 18.281], [9.905, 2.259, 23.913], [7.465, 9.257, 23.963], [7.464, 5.752, 23.968], [6.811, 9.258, 18.6], [6.021, 9.256, 22.441], [9.67, 6.096, 15.607], [7.851, 3.446, 15.048], [2.214, 2.256, 23.974], [9.467, 7.425, 19.91], [9.558, 0.435, 19.837], [0.284, 4.105, 18.204], [2.215, 9.257, 23.974], [2.879, 4.091, 18.239], [3.359, 7.506, 23.551], [7.136, 0.506, 22.147], [4.607, 4.014, 21.964], [1.886, 0.506, 22.161], [3.144, 5.788, 20.024], [0.774, 2.256, 22.442], [3.206, 2.347, 20.031], [6.988, 5.522, 18.499], [5.697, 5.84, 20.168], [9.906, 9.252, 23.913], [8.61, 7.503, 23.54], [9.584, 3.931, 19.839], [7.463, 2.254, 23.962], [4.208, 0.586, 19.866], [4.232, 7.567, 19.876], [0.773, 9.256, 22.442], [1.646, 5.761, 18.427], [7.137, 4.006, 22.149], [3.15, 9.357, 20.027], [7.37, 6.096, 16.584], [0.476, 2.175, 20.071], [7.133, 7.504, 22.155], [3.359, 4.006, 23.55], [9.905, 5.754, 23.91], [8.61, 4.004, 23.538], [0.429, 5.779, 20.262], [8.099, 0.576, 18.205], [4.656, 5.757, 23.925], [7.896, 7.424, 18.569], [2.213, 5.757, 23.97], [4.26, 4.096, 19.844], [9.406, 1.159, 15.639], [5.29, 7.81, 18.124], [4.658, 9.259, 23.92], [6.019, 5.754, 22.446], [0.938, 7.417, 14.806], [2.727, 0.621, 12.612], [0.043, 0.068, 18.0], [0.132, 5.165, 12.14], [10.428, 7.569, 12.975], [9.088, 10.289, 16.672], [5.672, 3.904, 18.35], [9.994, 8.829, 15.904], [2.69, 7.563, 18.428], [4.97, 5.952, 15.023], [8.888, 7.32, 16.728], [3.751, 7.393, 16.37], [9.653, 3.532, 16.169], [7.304, 2.105, 13.117], [1.241, 0.472, 15.305], [1.183, 2.329, 16.444], [7.647, 9.032, 16.669], [10.39, 7.26, 18.1], [7.072, 5.282, 14.381], [5.719, 2.262, 20.356], [2.153, 9.156, 16.346]]}, "structure_after_r2SCAN": {"cell_angstrom": [10.5, 10.5, 29.0], "elements": "Si Si O O Si O Si O Si Si O O O O O O Si O O Si O O Si O O O O O Si O O O O Si O O Si Si O O Si O Si Si O O Si Si O O O O O O Si O O O O O O O Si O O Si O Si Si O O Si O O O Hf Hf O Hf Hf O Hf Hf O O O O O O Hf O O O O O O O O O Hf Hf O O O Hf Hf O O O Hf O O O O Hf O Hf O O Hf Hf O Hf Hf Hf Hf O O O O O Hf O Hf O O O O O Hf O O O Hf Sm O O O O Ti O O O O Ti Sm Sm Sm Sm O O O Sm O O", "tags": "101011110001111000100001101100000001100111100011101010011100011000010001112212221112122122111221222121121112122221211122121121211122221121211122111111111111111111111", "positions_angstrom": [[4.309, 6.31, 13.339], [3.743, 7.962, 6.066], [0.486, -0.224, 13.192], [6.683, 7.696, 7.961], [9.736, 6.3, 11.722], [1.244, 7.904, 9.364], [7.98, 9.818, 10.824], [2.717, 5.624, 9.15], [7.82, 4.75, 7.119], [2.595, 2.684, 7.395], [5.491, 1.182, 6.232], [3.738, 2.627, 12.052], [6.086, 3.714, 12.504], [7.499, 8.654, 11.894], [6.752, 9.773, 9.724], [7.615, 5.301, 8.637], [2.109, 6.927, 8.375], [10.08, 1.79, 8.231], [6.253, 6.767, 10.388], [6.416, 6.373, 8.845], [4.412, 10.348, 8.194], [3.906, 3.559, 7.714], [4.159, 0.345, 6.658], [9.417, 9.3, 10.242], [5.775, 6.971, 12.903], [9.396, 4.462, 6.955], [5.246, 0.826, 13.331], [4.697, 0.579, 10.691], [6.806, 7.455, 6.349], [1.114, 6.364, 7.243], [6.284, 1.548, 8.728], [2.072, 2.208, 8.831], [2.573, 7.153, 5.213], [4.028, 4.717, 8.835], [5.128, 5.672, 8.182], [8.117, 0.709, 11.561], [10.109, 8.059, 9.464], [6.64, 1.864, 7.163], [7.368, 5.939, 6.093], [3.853, 5.241, 12.242], [10.319, 3.368, 12.034], [3.19, 7.384, 13.764], [1.166, 0.722, 12.099], [9.496, 8.738, 6.421], [3.752, 9.564, 5.766], [1.523, 3.654, 6.722], [4.203, 1.072, 12.152], [0.592, 1.929, 9.487], [4.704, 4.068, 10.143], [0.493, 5.216, 5.026], [8.12, 6.111, 12.213], [6.892, 3.44, 6.886], [9.108, 3.284, 13.122], [9.544, 8.254, 7.982], [1.056, 6.641, 5.651], [9.59, 6.671, 10.149], [0.903, 0.678, 10.508], [-0.174, 3.016, 10.434], [3.296, 7.754, 7.63], [2.926, 1.389, 6.504], [8.011, 1.134, 6.766], [0.936, 2.295, 12.618], [4.667, 3.906, 11.746], [10.473, 7.84, 5.468], [5.292, 7.533, 5.733], [9.605, 1.288, 6.737], [10.063, 10.273, 6.356], [5.518, 0.261, 9.345], [0.107, 3.94, 6.018], [7.954, 8.522, 5.879], [10.096, 2.412, 5.629], [6.92, 7.182, 11.778], [5.465, 0.395, 17.913], [8.216, 9.202, 19.602], [1.689, 3.855, 21.72], [8.409, 0.354, 23.101], [6.744, 2.139, 18.232], [4.407, 7.36, 21.526], [3.162, 0.356, 23.111], [5.823, 2.106, 22.001], [1.886, 5.899, 16.053], [1.564, 9.165, 18.053], [1.582, 2.276, 18.024], [9.66, 3.859, 21.515], [8.229, 2.072, 19.659], [9.658, 0.357, 21.519], [4.458, 2.11, 23.477], [5.504, 9.098, 19.89], [4.408, 0.36, 21.523], [0.576, 5.606, 22.001], [8.039, 3.768, 17.802], [0.282, 9.065, 19.779], [8.243, 5.5, 19.649], [9.657, 7.358, 21.516], [1.688, 7.358, 21.721], [2.551, 0.445, 17.802], [9.706, 2.109, 23.475], [7.266, 9.107, 23.525], [7.266, 5.602, 23.53], [6.698, 9.147, 18.183], [5.823, 9.106, 22.003], [9.458, 5.891, 15.221], [7.413, 3.148, 15.213], [2.015, 2.107, 23.536], [9.37, 7.31, 19.472], [9.376, 0.331, 19.376], [0.142, 3.935, 17.806], [2.017, 9.107, 23.536], [2.728, 3.887, 17.824], [3.16, 7.357, 23.113], [6.938, 0.356, 21.71], [4.408, 3.864, 21.526], [1.688, 0.357, 21.723], [2.992, 5.598, 19.602], [0.575, 2.106, 22.005], [3.034, 2.155, 19.617], [6.808, 5.468, 18.142], [5.523, 5.681, 19.812], [9.707, 9.103, 23.476], [8.412, 7.353, 23.102], [9.382, 3.837, 19.408], [7.265, 2.104, 23.524], [4.073, 0.415, 19.4], [4.075, 7.394, 19.479], [0.574, 9.106, 22.004], [1.507, 5.572, 18.016], [6.938, 3.857, 21.711], [2.988, 9.207, 19.592], [7.14, 6.072, 16.236], [0.291, 2.018, 19.671], [6.935, 7.354, 21.717], [3.16, 3.856, 23.112], [9.707, 5.604, 23.472], [8.411, 3.854, 23.1], [0.272, 5.637, 19.837], [7.972, 0.48, 17.731], [4.458, 5.607, 23.487], [7.842, 7.333, 18.139], [2.015, 5.607, 23.532], [4.107, 3.906, 19.407], [9.063, 0.959, 15.052], [5.252, 7.545, 17.806], [4.46, 9.109, 23.482], [5.821, 5.604, 22.008], [0.855, 7.294, 14.43], [2.744, 0.39, 12.529], [-0.107, -0.102, 17.553], [0.132, 4.97, 12.039], [10.376, 7.475, 12.537], [8.966, 10.152, 16.193], [5.503, 3.828, 17.923], [9.788, 8.603, 15.5], [2.559, 7.383, 18.048], [4.8, 5.611, 14.728], [8.736, 7.199, 16.325], [3.738, 7.184, 16.027], [9.574, 3.353, 15.603], [7.325, 1.688, 13.358], [1.662, 0.366, 14.932], [1.013, 2.124, 16.084], [7.486, 8.926, 16.255], [10.33, 7.138, 17.674], [7.028, 5.045, 14.185], [5.562, 2.115, 19.872], [2.045, 8.918, 15.973]]}, "notes_on_the_results": {"known_limit": "Where our DFT code holds a lanthanide's 4f shell in the core, it uses pslibrary's PAW files with an added f projector. That projector was set by agreement with VASP, so a repeat in VASP isn't wholly independent. "}, "run_times": ["melt and quench of 2 cells with the learned potential PET-MAD, 64 runs (165 atoms): 2,816 to 5,030 s each on 4 vCPUs (AMD EPYC, Intel Xeon).", "r²SCAN relaxation in our DFT code, 128 runs (165 atoms): 167 to 1,316 s each on 16 vCPUs (AMD EPYC, Intel Xeon).", "HSE06 single point in our DFT code, 4 runs (165 atoms): 504 to 948 s each on 16 vCPUs (AMD EPYC, Intel Xeon)."]}